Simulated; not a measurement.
{"formula": "KAg3S2", "space_group": "Fd-3m", "property": "dielectric response", "method": {"name": "r²SCAN perturbation theory, at 0 K", "program": "dft", "known_error": "In our tests against measurements, in r²SCAN, electronic permittivities over 5, in transition metals' compounds, were typically 16% too high (12 crystals), and static ones under 20 in those compounds were 13% off (10, mostly measured at room temperature)."}, "notes": ["The indices and the reflectance, at normal incidence, hold well below the gap and above the vibrations, and the polarisability is by Clausius and Mossotti's relation.", "Tensors have x along a and y in the plane of a and b, and a Born tensor is that of the atom at its site's listed position, with a row for each direction of the field.", "The listed frequencies are harmonic, at Γ and transverse, with each degenerate set given once, and a negative one is imaginary. Stability away from Γ wasn't calculated.", "The remaining notes are on the crystal's structure and ground state.", "r²SCAN puts Cu's and Ag's filled d levels too high, so such a compound's gap is typically 0.6 to 1.1 eV too narrow, and can close."], "caution": "Some of these results are doubtful; see the notes after them.", "values": {"static_permittivity": 9.06, "electronic_permittivity": 5.39, "ionic_permittivity": 3.67, "refractive_index": 2.32, "principal_refractive_indices": [2.322, 2.322, 2.322], "birefringence": 0.0, "reflectance_below_the_gap": 0.158, "electronic_polarisability_Å3_per_formula_unit": 20.0, "static_permittivity_tensor": [[9.06, 0, 0], [0, 9.06, 0], [0, 0, 9.06]], "electronic_permittivity_tensor": [[5.39, 0, 0], [0, 5.39, 0], [0, 0, 5.39]], "born_charges_e": [{"site": "K", "mean": 1.34, "tensor": [[1.34, -0.25, -0.25], [-0.25, 1.34, -0.25], [-0.25, -0.25, 1.34]]}, {"site": "Ag", "mean": 0.76, "tensor": [[0.71, 0, 0], [0, 0.78, -0.14], [0, -0.14, 0.78]]}, {"site": "S", "mean": -1.81, "tensor": [[-1.81, 0.16, 0.16], [0.16, -1.81, 0.16], [0.16, 0.16, -1.81]]}], "infrared_active_frequencies_cm-1": [60, 86, 100, 142, 199, 308], "permittivity_that_each_adds": [0.87, 0.38, 0.06, 1.07, 0.99, 0.29], "other_optical_frequencies_cm-1": [-19, 19, 23, 42, 58, 62, 62, 76, 87, 103, 107, 124, 129, 132, 165, 217, 232, 234, 242, 299, 301, 308], "highest_polar_longitudinal_frequency_cm-1": 318}, "structure": {"origin_choice": 2, "cell": {"a": 13.109}, "sites": [["K", "16c", 0, 0, 0], ["Ag", "48f", 0.4634, 0.125, 0.125], ["S", "32e", 0.2448, 0.2448, 0.2448]], "relaxed_in": "r²SCAN", "starting_structure": "a calculated one from the Materials Project"}, "ground_state": {"method": "r²SCAN", "program": "dft", "energy_above_hull_meV_per_atom": 17, "magnetic_order": "none"}, "notes_on_the_results": {"notes": ["The k-mesh may be coarse for the vibrations. It wasn't refined further, since a small error in their forces would change the static permittivity by under 4%.", "Of the 3.67 that the ions add to the mean permittivity, 1.07 comes from the vibration at 142 cm⁻¹ (kinetic energy 88% K), 0.99 from that at 199 cm⁻¹ (82% S) and 0.87 from that at 60 cm⁻¹ (82% Ag).", "The lowest optical vibration's kinetic energy is 96% Ag, and the highest one's 78% S and 22% Ag.", "The lowest frequency is too near zero to tell whether the crystal would distort, since for such a vibration a real one under 20 cm⁻¹ can't be told from an imaginary one.", "The structure's symmetry forbids piezoelectricity."]}, "run_times": {"this_property": ["r²SCAN DFPT Γ-point phonons, permittivity and Born charges with their ground state (24 atoms, 3×3×3 k-mesh, further k-points of its own for the field's response): 63 s on 16 vCPUs (AMD EPYC)."]}}